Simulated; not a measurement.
{"formula": "Cs3TbBi2Te6", "space_group": "C2/m", "property": "relaxed structure and formation energy", "method": {"name": "r²SCAN+rVV10", "program": "Our DFT code, and our DFT code for spin–orbit coupling"}, "notes": ["A learned potential took the relaxation's first steps, and DFT finished it. No distortion of lower symmetry was looked for, except any that an order of spins or orbitals brings, so the crystal may be unstable against one.", "The values with spin–orbit coupling rest on a further run, with no atom moved. All the others leave it out. In our tests on four compounds of Pb, formation energies lay 0.12 eV per atom below measured enthalpies on average without the coupling, and 0.03 below with it.", "The hull is built from a list of measured and predicted phases of these elements, in the same method. Most of those were relaxed by a learned potential and then loosely by DFT, which in a few left the potential's cell as it was.", "A label such as Cs1 counts that element's sites, in the structure's order.", "Our list of phases has no other structure of this formula, so none was compared.", "Tb is calculated as trivalent, with its 4f electrons held in the core, so their moment and levels are left out. Its PAW file is pslibrary's, regenerated with an added f projector that was set by agreement with VASP.", "Without spin–orbit coupling, the gap in r²SCAN+rVV10 of a compound of Pb, Bi or Po can be far wider than the real one, as it is in PbTe and Bi₂Te₃.", "With spin–orbit coupling a gap in r²SCAN+rVV10 is usually too narrow, so it needn't be nearer the real one than the gap without."], "structure": {"cell": {"a": 7.916, "b": 13.709, "c": 9.236, "beta": 106.59}, "sites": [["Cs", "2a", 0, 0, 0], ["Cs", "4g", 0, 0.3319, 0], ["Tb", "2d", 0, 0.5, 0.5], ["Bi", "4h", 0, 0.1665, 0.5], ["Te", "4i", 0.235, 0, 0.6936], ["Te", "8j", 0.2291, 0.3352, 0.6931]], "relaxed_in": "r²SCAN+rVV10", "before_relaxation": {"source": "a calculated one from the Alexandria database", "space_group": "C2/m", "cell": {"a": 8.038, "b": 13.921, "c": 9.313, "beta": 106.71}, "sites": [["Cs", "2a", 0, 0, 0], ["Cs", "4g", 0, 0.3318, 0], ["Tb", "2d", 0, 0.5, 0.5], ["Bi", "4h", 0, 0.1664, 0.5], ["Te", "4i", 0.2347, 0, 0.6916], ["Te", "8j", 0.2282, 0.3354, 0.6911]]}}, "values": {"formation_energy_eV_per_atom": -1.047, "energy_above_hull_meV_per_atom": 4, "band_gap_eV": 1.99, "gap_is_direct": false, "least_direct_gap_eV": 2.1, "density_g_per_cm3": 6.02, "volume_Å3_per_atom": 40.03, "magnetic_order_without_4f_moments": "none", "formation_energy_with_spin_orbit_eV_per_atom": -1.0, "band_gap_with_spin_orbit_eV": 1.27, "least_direct_gap_with_spin_orbit_eV": 1.42, "dimensions_of_bonding": 3, "is_polar": false, "nearest_neighbours_Å": {"Tb–Te": 3.12, "Bi–Te": 3.16, "Cs–Te": 3.78}, "neighbours": {"Cs1": "6 Te (4 at 3.78 and 2 at 3.80 Å)", "Cs2": "6 Te (2 at 3.78, 2 at 3.79 and 2 at 3.80 Å)", "Tb": "6 Te at 3.12 Å [TbTe₆ octahedron]", "Bi": "6 Te at 3.16 Å [BiTe₆ octahedron, angles 86 to 93°]", "Te1": "1 Tb at 3.12 Å, 2 Bi at 3.16 Å and 3 Cs (2 at 3.79 and 1 at 3.80 Å)", "Te2": "1 Tb at 3.12 Å, 2 Bi at 3.16 Å and 3 Cs (2 at 3.78 and 1 at 3.80 Å)"}, "lowest_mixture_of_other_formulas": [{"formula": "CsBiTe2", "space_group": "R-3m", "share_of_atoms": 0.667, "formation_energy_eV_per_atom": -0.742, "structure_is_by_analogy": true}, {"formula": "CsTbTe2", "space_group": "P6_3/mmc", "share_of_atoms": 0.333, "formation_energy_eV_per_atom": -1.667, "structure_is_by_analogy": true}], "energy_above_that_mixture_meV_per_atom": 4}, "notes_on_the_results": {"notes": ["Through its 6 Te, Tb shares edges with 6 Bi. Through its 6 Te, Bi shares edges with 3 Tb and 3 Bi. That count leaves out Cs.", "The formation energy is relative to bcc Cs, hcp Tb (with weak ferromagnetic 5d moments in r²SCAN+rVV10; another order or stacking of that metal may lie slightly lower), rhombohedral Bi and trigonal Te.", "Formation energies here have false steps from one lanthanide to the next. The energy above the hull mostly cancels these steps. These calculations overstate the lanthanides' contraction. In our r²SCAN tests against measured cells, insulators' volumes were typically 2% too large with Pr or Nd and 1 to 2% too small with Dy to Tm, against 0.5% too large with Y, La or Lu.", "No moments survive from a start with parallel spins.", "The band gap is indirect, from the zone-boundary point k = (0, 1, 0.5) to the zone-boundary point k = (0, 0, 0.5). The least direct gap lies at the zone-boundary point k = (0, 0, 0.5). Here k is in the reciprocal axes of the conventional cell.", "The earlier builds can't add it with PAW files that hold 4f electrons in the core. The two runs' gaps are 1.27 eV with the coupling and 1.99 eV without it, and the gap that is given adds that change to the ground state's own."], "on_the_method": {"known_error": "On compounds with a large volume per atom in our tests, it missed measured formation enthalpies by 0.06 eV per atom and volumes by 1.7% on average. Its competing phases and elements may have used any of our builds. Put on one zero, their energies agreed within 0.13 meV per atom in nine of ten, but about one magnetic run in fifty ended in another state."}}, "run_times": {"relaxation_and_ground_state": ["The learned potential PET-OMat, first guess at the structure, which DFT may not use (12 atoms): 10 s on 4 vCPUs (AMD EPYC).", "Our DFT code, r²SCAN+rVV10 single point (12 atoms, 3×3×3 k-mesh, spin-polarised): 30 s on 4 vCPUs (Intel Xeon).", "Our DFT code, r²SCAN+rVV10 relaxation, 2 runs (12 atoms): 7 s (100 k-points, 2 steps) and 15 s (3×3×3 k-mesh, 6 steps) on 16 vCPUs.", "Our DFT code, r²SCAN+rVV10 single point with band energies, 2 runs (12 atoms, 3×3×3 k-mesh): 17 s (bands at 65 k-points) and 19 s (bands at 33 k-points) on 16 vCPUs (Intel Xeon).", "Our DFT code, r²SCAN+rVV10 single point with band energies (12 atoms, 16 k-points, bands at 11 k-points): 36 s on 4 vCPUs (Intel Xeon).", "Our DFT code, r²SCAN+rVV10+SOC single point with band energies (12 atoms, 16 k-points, bands at 11 k-points, with a search for the band edges over many further k-points): 2.2 min on 4 vCPUs (Intel Xeon).", "Together these used 30 vCPU-minutes."]}}